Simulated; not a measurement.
{"formula": "ScPd2Sn", "space_group": "Fm-3m", "property": "surface energy and work function", "of": {"face": "(1 0 0)", "terminations": ["2 Pd, with ScSn at 1.64 Å beneath it as cut", "ScSn, with 2 Pd at 1.64 Å beneath it as cut"]}, "method": {"name": "r²SCAN on a slab", "program": "dft", "known_error": "In our r²SCAN tests, work functions were 0.2 eV too low on average and up to 0.7 (37 faces of 16 crystals), and five elements' mean surface energies within 21% of measurement; compounds' are untested."}, "notes": ["The surface stress is rough: in our test on one face of a metal, it went from 0.8 to 1.9 N/m with the mesh and the thickness.", "The cut breaks 18.7 Pd–Sn (2.83 Å), 18.7 Sc–Pd (2.83 Å), 9.4 Pd–Pd (3.27 Å) and 9.4 Sc–Sn (3.27 Å) bonds per nm², for the two new faces together.", "The slab's two sides differ, so its energy and stress are their means, and any pair of numbers is in the order of the terminations.", "The slab is bare and stoichiometric. A learned potential (PET-OMat) chose its cut and starting positions, from which r²SCAN relaxed it, with its middle held. A reconstruction may have been missed, and no other thickness was tried.", "The values leave out spin–orbit coupling."], "values": {"mean_surface_energy_J_per_m2": 1.43, "work_function_eV": [4.49, 3.69], "mean_tensile_surface_stress_averaged_over_directions_N_per_m": 1.9, "outer_atoms_move_out_from_slab_middle_A": [{"Pd": -0.2}, {"Sc": -0.06, "Sn": 0.02}]}, "structure": {"cell": {"a": 6.539}, "sites": [["Sc", "4a", 0, 0, 0], ["Pd", "8c", 0.25, 0.25, 0.25], ["Sn", "4b", 0.5, 0.5, 0.5]], "relaxed_in": "r²SCAN", "starting_structure": "a measured one from the Crystallography Open Database", "slab": {"atoms": 20, "thickness_A": 16.3, "surface_cell": {"a": 4.62, "b": 4.62, "gamma": 90.0}}}, "ground_state": {"method": "r²SCAN", "program": "dft", "energy_above_hull_meV_per_atom": 0, "magnetic_order": "none"}, "notes_on_the_results": {"notes": ["Another cut of this face gives 1.46 J/m²."]}, "run_times": {"this_property": ["The learned potential PET-OMat, first guess at the structure, which DFT may not use (4 atoms): 8 s on 4 vCPUs (Intel Xeon).", "The learned potential PET-OMat, screening and relaxations of candidate slabs, 3 runs (at most 112 atoms): from 25 s (1 face) to 56 s (8 faces) on 16 vCPUs, summing to 1.9 min.", "r²SCAN relaxation in a fixed cell (28 atoms, 48 k-points, cell with vacuum, 5 steps): 5.1 min on 4 vCPUs (Intel Xeon Platinum 8375C).", "r²SCAN single point, 3 runs: from 48 s (4 atoms, 3,132 k-points) to 3.5 min (28 atoms, 108 k-points, cell with vacuum) on 4 vCPUs, summing to 5.9 min.", "r²SCAN relaxation in a fixed cell, 4 runs (cell with vacuum): from 10 s (16 atoms, 64 k-points, 5 steps) to 88 s (32 atoms, 40 k-points, 4 steps) on 16 vCPUs, summing to 2.7 min.", "r²SCAN single point, 3 runs: from 52 s (4 atoms, 2,592 k-points) to 70 s (16 atoms, 144 k-points, cell with vacuum) on 4 vCPUs (Intel Xeon), summing to 3.0 min.", "r²SCAN single point, 4 runs: from 15 s (20 atoms, 144 k-points, cell with vacuum) to 44 s (40 atoms, 72 k-points, cell with vacuum) on 16 vCPUs (AMD EPYC), summing to 1.9 min.", "Together these used 2.7 vCPU-hours.", "These runs were for 5 cuts of its faces together."]}}